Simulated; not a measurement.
{"formula": "C13H18N4O2", "space_group": "P-1", "property": "spin–orbit splittings at the band edges", "method": {"name": "r²SCAN with spin–orbit coupling", "program": "dft", "known_error": "In our tests on 11 semiconductors with no atom heavier than tellurium, r²SCAN's split-off energies were typically 5% under the measured ones (in Carrier and Wei, arXiv:cond-mat/0403409), while its gaps are usually too narrow, and its spin splittings have had only one test against measurement (Sakano et al., arXiv:1205.3005)."}, "notes": ["The bands, and so the gap, were made self-consistent with spin–orbit coupling, with no atom moved.", "The crystal has an inversion, which with time reversal keeps every level twofold, so no band's spins are split.", "Coordinates of k are in the reciprocal axes of the conventional cell.", "The remaining notes are on the crystal's structure and ground state.", "In a crystal of molecules, the gap in r²SCAN+rVV10 was typically 35 to 45% narrower than by G₀W₀ in our tests."], "values": {"r²SCAN_gap_without_the_coupling_eV": 3.96, "r²SCAN_gap_with_the_coupling_eV": 3.96, "valence_top_at": "zone-boundary point k = (0.5, 0.5, 0)", "conduction_bottom_at": "zone-boundary point k = (0.5, 0, 0.5)", "valence_spin_splitting_meV": 0, "valence_spin_splitting_coefficient_α_eV_Å": 0, "conduction_spin_splitting_meV": 0, "conduction_spin_splitting_coefficient_α_eV_Å": 0}, "structure": {"cell": {"a": 7.64, "b": 9.395, "c": 9.617, "alpha": 71.02, "beta": 76.61, "gamma": 75.51}, "sites": [["C", "2i", 0.0225, 0.0774, 0.2877], ["C", "2i", 0.0069, 0.3119, 0.6255], ["C", "2i", 0.1107, 0.7074, 0.236], ["C", "2i", 0.1772, 0.2304, 0.6582], ["C", "2i", 0.2226, 0.0337, 0.3007], ["C", "2i", 0.2234, 0.7151, 0.6989], ["C", "2i", 0.2317, 0.421, 1.0116], ["C", "2i", 0.2775, 0.5549, 0.6792], ["C", "2i", 0.2916, 0.0662, 0.8948], ["C", "2i", 0.306, 0.651, 0.2036], ["C", "2i", 0.3566, 0.2057, 0.5609], ["C", "2i", 0.4086, 0.4028, 0.9097], ["C", "2i", 0.4181, 0.6723, 0.0625], ["H", "2i", -0.0017, 0.0849, 0.1777], ["H", "2i", 0.0257, 0.6247, 0.4835], ["H", "2i", 0.0563, 1.0032, 0.6289], ["H", "2i", 0.1389, 0.3553, 0.9996], ["H", "2i", 0.1576, 0.5004, 0.7162], ["H", "2i", 0.1623, 0.5409, 0.991], ["H", "2i", 0.2438, 0.0264, 0.4114], ["H", "2i", 0.2213, -0.0045, 0.9952], ["H", "2i", 0.2774, 0.9215, 0.2813], ["H", "2i", 0.2552, 0.3812, 0.1266], ["H", "2i", 0.3002, 0.1162, 0.2186], ["H", "2i", 0.324, 0.5632, 0.5605], ["H", "2i", 0.3443, 0.2652, 0.4449], ["H", "2i", 0.3737, 0.1299, 0.923], ["H", "2i", 0.3809, -0.008, 0.8302], ["H", "2i", 0.3778, 0.7299, 0.9548], ["H", "2i", 0.4086, 0.0835, 0.5719], ["H", "2i", 0.4595, 0.2494, 0.5895], ["O", "2i", 0.0469, 0.7715, 0.6888], ["O", "2i", 0.3257, 0.7826, 0.7205], ["N", "2i", 0.0193, 0.7951, 0.1244], ["N", "2i", 0.1547, 0.1685, 0.8083], ["N", "2i", 0.4033, 0.5687, 0.3126], ["N", "2i", 0.4231, 0.4619, 0.7592]], "relaxed_in": "r²SCAN+rVV10", "starting_structure": "a measured one from the Crystallography Open Database"}, "ground_state": {"method": "r²SCAN+rVV10", "program": "dft", "energy_above_hull_meV_per_atom": 189, "magnetic_order": "none"}, "notes_on_the_results": {"notes": ["Without the coupling, neither edge is a threefold level that lies clear of the other bands, so no split-off energy is given.", "The remaining notes are on the crystal's structure and ground state.", "Its volume ends 8% smaller than in the measured structure from which it began. The calculation leaves out thermal and zero-point expansion."]}, "run_times": {"this_property": ["r²SCAN single point, 2 runs (74 atoms): 17 s (18 k-points) and 43 s (64 k-points) on 16 vCPUs (Intel Xeon).", "r²SCAN single point with band energies, 3 runs (74 atoms, 18 k-points): from 20 s (bands at 15 k-points) to 39 s (bands at 68 k-points) on 16 vCPUs, summing to 81 s.", "r²SCAN+SOC single point with band energies (74 atoms, 18 k-points, with a search for the band edges over many further k-points): 65 s on 16 vCPUs (Intel Xeon).", "Together these used 55 vCPU-minutes."]}}